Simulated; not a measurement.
{"formula": "Ca2ScGaTe5", "space_group": "Cmc2_1", "property": "relaxed structure and formation energy", "method": {"name": "r²SCAN+rVV10", "program": "dft"}, "notes": ["A learned potential took the relaxation's first steps, and DFT finished it. No distortion of lower symmetry was looked for, except any that an order of spins or orbitals brings, so the crystal may be unstable against one.", "The values with spin–orbit coupling rest on a further run, with no atom moved. All the others leave it out.", "The hull is built from a list of measured and predicted phases of these elements, in the same method. Most of those were relaxed by a learned potential and then loosely by DFT, which in a few left the potential's cell as it was.", "In our tests the cohesive energies of 22 transition metals missed by 0.4 eV per atom on average, and a compound carries its elements' errors in proportion.", "A label such as Ca1 counts that element's sites, in the structure's order.", "Our list of phases has no other structure of this formula, so none was compared.", "Without spin–orbit coupling, a narrow gap in r²SCAN+rVV10 of a compound of Sb, Te, Hg or Tl can be too wide as well as too narrow.", "With spin–orbit coupling a gap in r²SCAN+rVV10 is usually too narrow, so it needn't be nearer the real one than the gap without."], "values": {"formation_energy_eV_per_atom": -1.314, "energy_above_hull_meV_per_atom": 53, "cohesive_energy_eV_per_atom": 4.0, "band_gap_eV": 0.95, "gap_is_direct": false, "least_direct_gap_eV": 1.01, "density_g_per_cm3": 5.15, "volume_Å3_per_atom": 29.81, "magnetic_order": "none", "formation_energy_with_spin_orbit_eV_per_atom": -1.305, "band_gap_with_spin_orbit_eV": 0.72, "least_direct_gap_with_spin_orbit_eV": 0.78, "dimensions_of_bonding": 3, "is_polar": true, "nearest_neighbours_Å": {"Ga–Te": 2.55, "Sc–Te": 2.88, "Ca–Te": 3.18}, "neighbours": {"Ca1": "8 Te at 3.18 to 3.60 Å", "Ca2": "8 Te (7 at 3.22 to 3.52 and 1 at 3.95 Å) [1 more Te at 4.53 Å]", "Sc": "6 Te at 2.88 to 3.06 Å [ScTe₆ octahedron]", "Ga": "4 Te (1 at 2.55, 2 at 2.63 and 1 at 2.65 Å) [GaTe₄ tetrahedron, angles 99 to 118°]", "Te1": "2 Ga at 2.63 Å (106° apart), 1 Sc at 3.06 Å and 2 Ca at 3.60 and 3.95 Å", "Te2": "2 Sc at 2.89 Å (93° apart) and 3 Ca at 3.28 Å", "Te3": "1 Ga at 2.65 Å, 2 Sc at 2.99 Å and 3 Ca (1 at 3.52 and 2 at 3.56 Å)", "Te4": "1 Sc at 2.88 Å and 4 Ca (2 at 3.18 and 2 at 3.22 Å)", "Te5": "1 Ga at 2.55 Å and 4 Ca (2 at 3.27 and 2 at 3.35 Å)"}, "shortest_distances_of_other_pairs_Å": {"Sc–Ga": 3.69}, "lowest_mixture_of_other_formulas": [{"formula": "ScGaTe3", "space_group": "Pnma", "share_of_atoms": 0.556, "formation_energy_eV_per_atom": -0.919, "structure_is_by_analogy": true}, {"formula": "CaTe", "space_group": "Fm-3m", "share_of_atoms": 0.444, "formation_energy_eV_per_atom": -1.927, "structure_is_from": "the Materials Project"}], "energy_above_that_mixture_meV_per_atom": 53}, "structure": {"cell": {"a": 4.19, "b": 19.127, "c": 13.39}, "sites": [["Ca", "4a", 0, 0.119, 0], ["Ca", "4a", 0, 0.1279, 0.3561], ["Sc", "4a", 0, 0.2056, 0.6529], ["Ga", "4a", 0, 0.4397, 0.2441], ["Te", "4a", 0, 0.0466, 0.6273], ["Te", "4a", 0, 0.2903, 0.004], ["Te", "4a", 0, 0.3091, 0.3107], ["Te", "4a", 0, 0.3553, 0.6746], ["Te", "4a", 0, 0.4971, 0.9115]], "relaxed_in": "r²SCAN+rVV10", "before_relaxation": {"source": "a calculated one from the Alexandria database", "space_group": "Cmc2_1", "cell": {"a": 4.225, "b": 19.371, "c": 13.434}, "sites": [["Ca", "4a", 0, 0.1196, 0], ["Ca", "4a", 0, 0.1272, 0.3572], ["Sc", "4a", 0, 0.2063, 0.6526], ["Ga", "4a", 0, 0.4385, 0.2407], ["Te", "4a", 0, 0.0484, 0.6217], ["Te", "4a", 0, 0.2893, 0.0033], ["Te", "4a", 0, 0.3085, 0.3106], ["Te", "4a", 0, 0.3549, 0.6748], ["Te", "4a", 0, 0.498, 0.91]]}}, "notes_on_the_results": {"notes": ["Through its 8 Te, Ca1 shares faces with 3 Ca, edges with 3 Ca, 3 Sc and 2 Ga, and corners with 4 Ca, 3 Sc and 2 Ga. Through its 8 Te, Ca2 shares faces with 3 Ca and 1 Sc, edges with 3 Ca and 2 Sc, and corners with 4 Ca, 2 Sc and 5 Ga. Through its 6 Te, Sc shares a face with 1 Ca, edges with 5 Ca, 2 Sc and 2 Ga, and corners with 5 Ca. Through its 4 Te, Ga shares edges with 2 Ca and 2 Sc, and corners with 7 Ca and 2 Ga (Ga–Te–Ga 106°).", "The formation energy is relative to fcc Ca, hcp Sc (ferromagnetic in r²SCAN+rVV10, unlike the real metal; the moments lower that metal by about 40 meV per Sc atom), α-Ga and trigonal Te.", "No moments survive from a start with parallel spins.", "The band gap is indirect, from Γ to the zone-boundary point k = (0, 1, 0). The least direct gap lies at Γ. Here k is in the reciprocal axes of the conventional cell."], "on_the_method": {"known_error": "On compounds with a large volume per atom in our tests, it missed measured formation enthalpies by 0.06 eV per atom and volumes by 1.7% on average. Its competing phases and elements may have used any of our builds. Put on one zero, their energies agreed within 0.13 meV per atom in nine of ten, but about one magnetic run in fifty ended in another state."}}, "run_times": {"relaxation_and_ground_state": ["The learned potential PET-MAD, first guess at the structure, which DFT may not use (18 atoms): 11 s on 4 vCPUs (Intel Xeon).", "r²SCAN+rVV10 single point, 2 runs (18 atoms): 21 s (24 k-points) and 34 s (20 k-points, spin-polarised) on 4 vCPUs (AMD EPYC).", "r²SCAN+rVV10 single point (18 atoms, 80 k-points): 15 s on 16 vCPUs (AMD EPYC).", "r²SCAN+rVV10 relaxation (18 atoms, 40 k-points, 8 steps): 38 s on 16 vCPUs (AMD EPYC).", "r²SCAN+rVV10 single point with band energies, 2 runs (18 atoms, 80 k-points): 19 s (bands at 8 k-points) and 41 s (bands at 69 k-points) on 16 vCPUs (AMD EPYC).", "r²SCAN+rVV10+SOC single point with band energies, 2 runs (18 atoms, 24 k-points): 25 s (bands at 9 k-points) and 48 s (with a search for the band edges over many further k-points) on 16 vCPUs (AMD EPYC).", "Together these used 54 vCPU-minutes."]}}